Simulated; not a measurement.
{"fragment": "CH2CHCH", "formula": "C3H4", "face": "tetragonal MoSi₂(112)", "about": "Part of a network of reactions for the thermal atomic layer deposition of MoSi2 on itself. The slab was cut from the crystal at rev-vdW-DF2's lattice (a = 3.215, c = 7.867 Å), and is 8.3 Å thick, with its lowest 57% of atoms held and Si outermost. In rev-vdW-DF2 it had the lowest surface energy of 19 endings of 9 low-index faces that aren't polar, each in its smallest cell, at chemical potentials midway between those of the film's equilibria with its two neighbouring solids. In rev-vdW-DF2's tests of this slab with Cl, CO and an adatom, a finer k-mesh than the energies' moved an energy of adsorption by up to 0.02 eV (1.8%), a wider cell (where the site was the same) by 0.03 eV (2.3%), and more held layers by 0.09 eV (7.4%), where the percentages are of those energies' mean size. Its outer atoms shift off their symmetric places, in patterns that lie within 0.02 eV a cell of one another. The film is taken to be this form of the crystal, though it may grow in another, or be amorphous.", "method": "Plane-wave PAW DFT. rev-vdW-DF2 made the structures and vibrations, from starts that learned potentials proposed, and r²SCAN+rVV10, optB88-vdW and RPBE are single points on those structures. optB88-vdW is close kin to rev-vdW-DF2, so their agreement shows little, and RPBE has no dispersion, so it binds large fragments too weakly. A star marks what is adsorbed. Each fragment is alone in its cell on a clean face, where a film that grows is crowded and rough. Energies are electronic, with no zero-point energy unless they say so. The slab is Mo24Si60, with its lowest 48 atoms held, in a cell of 1.24 nm² by 25 Å, with a dipole correction. Its k-mesh is 2×2 shifted for structures and 3×3 for energies, which are extrapolated from a Gaussian smearing of 0.2 eV. Each energy had a search for lower electronic states. rev-vdW-DF2's also tested for a magnet, and the other methods have spin only where it found one. Free molecules and solids were relaxed in rev-vdW-DF2 too, in cells and meshes of their own, and each method has one cutoff for them and the slab. Atoms count as bonded within 1.22 times the sum of their covalent radii plus 0.1 Å, and hollows of different stacking aren't told apart. Wavenumbers are with the slab held still, so by the reduced mass the stretch of a bond to one of its atoms is too low, by up to about half where that atom is much the lighter.", "search": "The learned potential PET-MAD relaxed 112 starts, which were made by docking it at random sites. It then tried 64 changes to the lowest. Another learned potential relaxed 144 more starts. DFT relaxed 5 of the proposed structures.", "known_errors": ["Against 9 binding energies of H, O and small molecules on Ru, Rh and Ir, derived from measurements, the mean absolute error was 0.33 eV (29% of the mean size) in rev-vdW-DF2, 0.49 (43%) in r²SCAN+rVV10, 0.33 (29%) in optB88-vdW and 0.29 (25%) in RPBE. In rev-vdW-DF2, all of them were too strong. RPBE's error is mostly that of NH₃ and two alkanes, which it binds too weakly or not at all. In rev-vdW-DF2, 7 differences between them of over 0.2 eV (0.61 on average) were 25% off, and 100% had the right sign. So rev-vdW-DF2 missed our pass mark (0.2 eV and 25%, with differences under 50% off and 85% right in sign). Trends between faces are barely tested. No measured case had a halogen, a precursor or a large ligand, or was on Mo or a compound.", "A random 75 early fragments were searched again, about three times as hard and from another seed. In rev-vdW-DF2 that found a state over 0.1 eV lower (3% of a mean formation energy) in 6 of them, by at most 0.8 eV. The larger ones among them had had about 50 to 65 starts on PET-MAD, where later ones have 112."], "first_starts_that_became_something_else_on_PET-MAD": {"cyclo[CH2CHCH]*": 2}, "formation_energy_eV": {"reaction": "3 CH4(g) → CH2CHCH* + 4 H2(g)", "rev-vdW-DF2": 2.32, "r²SCAN+rVV10": 2.55, "optB88-vdW": 2.33, "RPBE": 3.32, "range": "1.00 eV, 38% of their mean size (0.23 eV without RPBE)", "signs": "agree"}, "in_rev-vdW-DF2": {"bonded": "C to 1 Mo and 1 Si; C to 1 Mo; C to 1 Si", "bonds_to_the_slab_Å": {"C1–Si(s)": [1.85], "C1–Mo(s)": [2.44], "C3–Mo(s)": [2.6], "C5–Si(s)": [1.95]}, "own_bonds_Å": {"C1–H2": 1.1, "C1–C3": 1.4, "C3–H4": 1.1, "C3–C5": 1.5, "C5–H6": 1.1, "C5–H7": 1.1}, "bader_charge_e": -1.4, "bader_charges_e": {"C1": -0.86, "H2": 0.05, "C3": -0.11, "H4": 0.03, "C5": -0.57, "H6": 0.03, "H7": 0.03}, "work_function_eV": {"clean": 4.58, "with_it": 4.26}, "d_band_centre_of_the_bonded_atoms_when_clean_eV": -0.28, "largest_move_of_a_slab_atom_Å": 0.54, "poses_and_their_eV_above_it_on_the_structures_mesh": [["C to 1 Mo and 1 Si; C to 1 Mo; C to 1 Si", 0.0], ["C to 2 Si; C to 1 Si (×2)", 0.16], ["C to 1 Si (×2)", 0.46], ["C to 1 Mo and 1 Si; C to 1 Si", 0.49], ["C to 1 Si (×2)", 0.51]], "structure_Å": "C1 0.00 0.00 1.14; H2 0.76 -0.72 1.46; C3 0.17 1.36 1.43; H4 -0.74 1.98 1.47; C5 1.42 2.03 1.91; H6 2.17 1.32 2.28; H7 1.23 2.81 2.66; Mo(s) 0.52 0.85 -1.09; Si(s) -1.36 -0.57 0.03; Si(s) 1.98 2.74 0.18"}, "run_times": ["a search for a fragment's poses with the learned potential PET-MAD (91 atoms): 816 s on 16 vCPUs (AMD EPYC).", "relaxations with a learned potential, and not DFT (91 atoms): 22 s on one shared H100.", "rev-vdW-DF2 relaxation of a slab, 6 runs (84 to 91 atoms): 23 to 153 s each on 16 vCPUs (AMD EPYC).", "rev-vdW-DF2 single point on a slab, with a search for lower electronic states, 3 runs (84 to 91 atoms): 16 to 254 s each on 16 vCPUs (AMD EPYC).", "r²SCAN+rVV10 single point on a slab, with a search for lower electronic states, 2 runs (84 to 91 atoms): 92 to 157 s each on 16 vCPUs (AMD EPYC).", "optB88-vdW single point on a slab, with a search for lower electronic states, 2 runs (84 to 91 atoms): 29 to 53 s each on 16 vCPUs (AMD EPYC).", "RPBE single point on a slab, with a search for lower electronic states, 2 runs (84 to 91 atoms): 36 to 41 s each on 16 vCPUs (AMD EPYC).", "rev-vdW-DF2 force constants of an adsorbate by finite differences in the DFT code, 2 runs (91 atoms): 305 to 317 s each on 16 vCPUs (AMD EPYC)."]}